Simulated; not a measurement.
{"formula": "AgCd2GaS4", "space_group": "Pmn2_1", "property": "surface energy and band edges", "of": {"face": "(0 1 0)", "termination": "S, with Ag at 0.18 Å beneath it as cut"}, "method": {"name": "r²SCAN on a slab, with HSE06 for the band edges that are marked so", "program": "dft", "known_error": "In our tests on ten faces, ionisation energies were on average 0.4 eV off in HSE06 and 0.8 in r²SCAN, and up to 1.1 and 1.7 too low (MgO), and seven faces' affinities 0.3 and 0.4 eV off on average, and up to 0.9 and 1.2; the surface energy is untested."}, "notes": ["The cut breaks 3.7 Ag–S (2.57 Å) and 3.7 Ga–S (2.28 Å) bonds per nm², for the two new faces together.", "The slab is bare and stoichiometric. A learned potential (PET-OMat) chose its cut and starting positions, from which r²SCAN relaxed it, with its middle held. A reconstruction may have been missed.", "The remaining notes are on the crystal's structure and ground state.", "r²SCAN puts Cu's and Ag's filled d levels too high, so such a compound's gap is typically 0.6 to 1.1 eV too narrow, and can close."], "structure": {"cell": {"a": 8.179, "b": 6.925, "c": 6.632}, "sites": [["Ag", "2a", 0, 0.1595, 0], ["Cd", "4b", 0.2471, 0.324, 0.496], ["Ga", "2a", 0, 0.8227, 0.4998], ["S", "2a", 0, 0.1338, 0.6144], ["S", "2a", 0, 0.8198, 0.1556], ["S", "4b", 0.2325, 0.675, 0.6125]], "relaxed_in": "r²SCAN", "starting_structure": "a measured one from the Crystallography Open Database", "slab": {"atoms": 48, "thickness_A": 20.8, "surface_cell": {"a": 6.63, "b": 8.18, "gamma": 90.0}}}, "values": {"surface_energy_J_per_m2": 0.47, "ionisation_energy_eV": 6.38, "electron_affinity_eV": 4.79, "ionisation_energy_hse06_eV": 6.82, "electron_affinity_hse06_eV": 4.6, "gap_at_face_eV": 1.59, "tensile_surface_stress_averaged_over_directions_N_per_m": 0.2, "outer_atoms_move_out_from_slab_middle_A": {"S": 0.25}}, "ground_state": {"method": "r²SCAN", "program": "dft", "energy_above_hull_meV_per_atom": 0, "magnetic_order": "none"}, "notes_on_the_results": {"notes": ["Another cut of this face gives 0.4 J/m²."]}, "run_times": {"this_property": ["The learned potential PET-OMat, first guess at the structure, which DFT may not use (16 atoms): 6 s on 4 vCPUs (AMD EPYC).", "The learned potential PET-OMat, screening and relaxations of candidate slabs, 3 runs (at most 128 atoms): from 40 s (1 face) to 6.5 min (14 faces) on 16 vCPUs (AMD EPYC), summing to 8.1 min.", "r²SCAN relaxation in a fixed cell, 8 runs (cell with vacuum): from 33 s (32 atoms, 6 k-points, 3 steps) to 4.9 min (48 atoms, 6 k-points, 5 steps) on 16 vCPUs, summing to 19 min.", "r²SCAN single point, 10 runs: from 10 s (16 atoms, 36 k-points) to 74 s (32 atoms, 8 k-points, cell with vacuum) on 4 vCPUs (AMD EPYC), summing to 5.5 min.", "r²SCAN single point, 6 runs (cell with vacuum): from 36 s (32 atoms, 12 k-points) to 1.8 min (48 atoms, 12 k-points) on 16 vCPUs, summing to 7.5 min.", "r²SCAN single point with band energies, 4 runs (48 atoms, cell with vacuum): from 3.5 min (12 k-points, bands at 16 k-points) to 4.2 min (12 k-points, bands at 20 k-points) on 16 vCPUs, summing to 16 min.", "r²SCAN single point with band energies, 2 runs (16 atoms, bands at 1 k-point): 11 s (24 k-points) and 14 s (36 k-points) on 4 vCPUs (AMD EPYC).", "HSE06 single point, 5 runs: from 88 s (16 atoms, 36 k-points) to 12 min (32 atoms, 4 k-points, cell with vacuum) on 16 vCPUs (AMD EPYC), summing to 31 min.", "Together these used 22 vCPU-hours.", "These runs were for 4 cuts of its faces together."]}}